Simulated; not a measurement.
{"formula": "RbPaV2O8", "space_group": "P-3m1", "property": "electric field gradients and quadrupole couplings", "method": {"name": "r²SCAN", "program": "dft", "known_error": "In our tests on 74 crystals, 83 quadrupole couplings of various elements lay typically 10% from the measured ones, and within 25% four times in five, though small ones can be far off."}, "notes": ["The gradients are for atoms at rest. Vzz is the tensor's principal value of largest size. A coupling is the size of eQVzz/h, for the isotope's tabulated quadrupole moment Q (Stone, IAEA, INDC(NDS)-0833, 2021). A site's number counts its element's sites in the structure's order. The gradients are calculated with harder PAW data than usual, which can change the gradients at elements other than Pa by about a tenth.", "Spin–orbit coupling is left out, which can move the gradients at and beside Pa. In our tests it moved some heavy elements' by next to nothing, and Bi's in Bi₂Se₃ by over half.", "The remaining notes are on the crystal's structure and ground state.", "Few compounds of Pa have been made, so a missing competing phase is likelier than usual.", "Where empty 5f levels set the gap, that in r²SCAN can be far narrower than a hybrid functional's, and we haven't tested it against measurement."], "structure": {"cell": {"a": 5.827, "c": 7.821}, "sites": [["Rb", "1a", 0, 0, 0], ["Pa", "1b", 0, 0, 0.5], ["V", "2d", "1/3", "2/3", 0.2581], ["O", "2d", "1/3", "2/3", 0.0524], ["O", "6i", 0.1698, 0.8302, 0.3319]], "relaxed_in": "r²SCAN", "starting_structure": "a calculated one from the Alexandria database"}, "values": {"sites": {"Rb": {"Vzz_1e21_V_per_m2": -1.99, "asymmetry": 0.0, "isotope": "87Rb", "quadrupole_coupling_size_MHz": 6.43, "highest_NQR_line_MHz": 3.21}, "Pa": {"Vzz_1e21_V_per_m2": -23.5, "asymmetry": 0.0, "Vzz_axis": "along c"}, "V": {"Vzz_1e21_V_per_m2": -2.64, "asymmetry": 0.0, "isotope": "51V", "quadrupole_coupling_size_MHz": 3.32, "highest_NQR_line_MHz": 0.711}, "O1": {"Vzz_1e21_V_per_m2": -0.35, "asymmetry": 0.0, "isotope": "17O", "quadrupole_coupling_size_MHz": 0.214, "highest_NQR_line_MHz": 0.064}, "O2": {"Vzz_1e21_V_per_m2": 2.99, "asymmetry": 0.71, "isotope": "17O", "quadrupole_coupling_size_MHz": 1.85, "highest_NQR_line_MHz": 0.513}}}, "ground_state": {"method": "r²SCAN", "program": "dft", "energy_above_hull_meV_per_atom": 0, "magnetic_order": "none"}, "run_times": {"this_property": ["r²SCAN single point with electric field gradients (12 atoms, 240 k-points, 800 eV cutoff): 18 s on 4 vCPUs (AMD EPYC)."]}}